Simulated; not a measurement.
{"formula": "CdSe", "space_group": "P6_3mc", "property": "the elastic constants, and the bulk, shear and Young's moduli", "method": {"name": "small strains, starting from the crystal as relaxed in optB86b-vdW", "program": "VASP 6.6.1", "run_in": "optB86b-vdW", "as_run": ["VASP strained the relaxed crystal, in optB86b-vdW."], "in_general": "The cell is strained slightly along each independent direction, its atoms are relaxed, and the elastic constants are read from the stresses, in the ground state's own method and magnetic order. The moduli are Hill's means for a dense polycrystal at 0 K. They say how a perfect crystal gives at first, and nothing of when it yields or breaks. Our DFT code, VASP or ABINIT gives the forces and stresses, and our own scripts fit the constants to them. Outside our DFT code they also relax the atoms, and they correct VASP's stress for its cutoff."}, "notes": ["VASP strained the relaxed crystal, in optB86b-vdW."], "values": {"bulk_modulus_in_GPa": 49, "shear_modulus_in_GPa": 13, "Young's_modulus_in_GPa": 36}, "structure": {"cell": {"a": 4.338, "c": 7.092}, "sites": [["Cd", "2b", "1/3", "2/3", 0], ["Se", "2b", "1/3", "2/3", 0.3752]], "relaxed_in": "optB86b-vdW", "starting_structure": "a measured one from the Crystallography Open Database"}, "notes_on_the_results": {"notes": ["Elastic constants in GPa (atoms relaxed under strains of about 1%, x along a and y in the plane of a and b): C₁₁ = 67.3, C₁₂ = 42.6, C₁₃ = 35.8, C₃₃ = 77.2, C₄₄ = 11.3.", "A polycrystal, by Hill's mean: bulk modulus 48.9 GPa, shear modulus 13.2 GPa, Young's modulus 36.2 GPa, Poisson's ratio 0.38."]}, "run_times": {"this_calculation": ["The learned potential PET-OMat, finite-difference Hessian to precondition DFT's relaxation, 4 runs (4 atoms): 7 to 8 s each on 4 vCPUs (AMD EPYC), summing to 30 s.", "VASP, optB86b-vdW relaxation in a fixed cell for the elastic constants, 4 runs (4 atoms, 3,179 k-points): from 2.5 min (2 steps) to 11 min (3 steps) on 16 vCPUs (AMD EPYC), summing to 28 min.", "Together these used 7.4 vCPU-hours."]}}